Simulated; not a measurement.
{"formula": "SrCa3O4", "space_group": "Pm-3m", "property": "point defect", "of": {"defect": "Sr vacancy"}, "method": {"name": "r²SCAN supercell at one k-point, searched from several starting structures in PBEsol, corrected for its size, and set against HSE06's band edges", "program": "VASP 6.6.1, with our DFT code for the band edges and the permittivity, and pydefect 0.10.1 for the correction", "known_error": "This sort of defect wasn't checked systematically, but donors' levels deeper than 0.1 eV were 0.4 eV from measured ones on average, and anion vacancies' 0.6 eV, and localised holes were up to 0.8 eV too deep; formation energies were 0.5 eV off for Schottky and Frenkel pairs, nearly all in halides, and a like calculation of neutral oxygen vacancies was 0.8 eV off."}, "notes": ["At a charge of 0 or above, the vacancy's holes can bond the anions around it in many ways. So further starting structures brought those anions together, or moved one towards the empty site. The most promising new structures, if any, were also relaxed in r²SCAN, and count where it finds them clearly lower. A still lower one isn't ruled out.", "Each charge's spin was chosen at a k-point that splits degenerate levels, and in PBEsol unless another came close there, so a higher one may be the true one. Only the nearest neighbours are listed, so longer bonds may be left out. HSE06 often makes so wide a gap too narrow, by a few tenths of an eV or, in the widest, by over 2 eV, so levels may lie further from one edge or both than is given, and one just inside the true gap may be missed. The edges' error also passes into the formation energies of charged states, and of those with a shallow or localised carrier.", "The remaining notes are on the crystal's structure and ground state.", "The gap in r²SCAN is typically 20 to 30% too narrow, by our tests."], "caution": "Some of these results are doubtful; see the notes after them.", "values": {"host_band_gap_eV": 5.03, "stable_charges": null, "transition_levels": [{"charges": "0/-1", "above_valence_band_eV": null, "below_conduction_band_eV": null}, {"charges": "-1/-2", "above_valence_band_eV": 1.55, "below_conduction_band_eV": 3.48, "kind": "hole localised at the defect"}], "formation_energy_with_fermi_level_at_valence_band_top_eV": {"+2": null, "+1": null, "0": null, "-1": null, "-2": null}, "formation_energy_with_fermi_level_in_mid_gap_eV": null, "growth_for_these_energies": {"favours_the_defect": "most", "chemical_potentials_from_elements_at_0_K_eV": {"Sr": -4.85}, "in_equilibrium_with": ["the phases into which the crystal would decompose, in its place", "O₂ gas at 1000 K and 1 bar", "solid SrO from the Materials Project"]}, "opposite_growth": {"chemical_potentials_from_elements_at_0_K_eV": {"Sr": 0.0}, "in_equilibrium_with": ["the phases into which the crystal would decompose, in its place", "elemental Sr"], "adds_to_formation_energy_eV": 4.85}, "unpaired_electrons": {"0": null, "-1": null, "-2": null}}, "structure": {"cell": {"a": 4.901}, "sites": [["Sr", "1a", 0, 0, 0], ["Ca", "3c", 0, 0.5, 0.5], ["O", "1b", 0.5, 0.5, 0.5], ["O", "3d", 0.5, 0, 0]], "relaxed_in": "r²SCAN", "starting_structure": "a calculated one from the Materials Project"}, "ground_state": {"method": "r²SCAN", "program": "our DFT code", "energy_above_hull_meV_per_atom": 45, "magnetic_order": "none"}, "notes_on_the_results": {"notes": ["Charges from +2 to −2 were calculated, in a supercell of 64 atoms whose images lie 9.8 Å apart. There, at one mean-value k-point, away from Γ, VASP relaxed 21 defect structures with PBEsol, and then, with r²SCAN, the best at each charge that the defect held. A relaxation stops, often at its first step in the second functional, once it is predicted to gain under 4 meV more in the first or 8 meV in the second, and that gain is counted. One that runs out of steps may have up to 50 meV left. The size correction (after Kumagai and Oba) uses a static permittivity of 18.2.", "Aligned by the mean electrostatic potential, HSE06's valence-band top lies 0.77 eV below r²SCAN's, and its conduction-band bottom 0.37 eV above r²SCAN's, whose gap is 3.88 eV with the supercell's settings. Unless it is said below, a deep level stays put while those edges move, so its depth changes by that edge's shift.", "The level (0/−1) isn't settled, since if the localised hole comes out too deep, it comes out too near the valence band. At the level (−1/−2) the hole is localised on a single O (one with 4 Ca and 1 Sr neighbours). Its energy is taken from the orbital that it empties, in the distorted cell with that orbital filled, since r²SCAN would spread it out, and moves with the valence-band top from r²SCAN to HSE06. It isn't known whether the defect can turn positive.", "At a charge of −2, its 6 nearest O (at first 2.45 Å away) move about 0.05 Å outwards. At a charge of 0, with two unpaired electrons and 91% of the atoms' spin on six O, its 6 nearest O (at first 2.45 Å away) move about 0.05 Å outwards. At a charge of −1 the defect has the localised hole. 67% of its orbital is on one O, with 15% on another O, 4.7 Å away. The first O's 4 bonds to Ca, of 2.36 Å, lengthen by 0.11 Å, and its bond to Sr, of 2.39 Å, hardly changes.", "At a charge of +2 it or the atoms near it can rearrange, but the best such structure that was found seems to miss being stable by 0.10 eV (which isn't settled) where it comes nearest: one O atom nearby moves 2.1 Å, into the empty site, and then has 2 O at 1.50 Å.", "These energies put the crystal 45 meV per atom above its competing phases of other formulas, so it is taken as level with them, which narrows the chemical potentials' range or fixes them.", "This method gives each carrier all of its band edge's move from r²SCAN to HSE06, or none of it, though a carrier may really take a part. Carriers that several atoms near the defect share are given none, which may leave the calculated state too low at a charge of +1 and 0. So the energy at a charge of 0 turns on that, and isn't settled. That leaves the list of stable charges and the level (0/−1) unsettled.", "With the Fermi level at the conduction-band bottom, Ca on Sr's site and a distant vacancy of Ca together seem to cost less, so there this vacancy may turn into such a pair. By this method a hole also traps itself in the perfect crystal, by 0.41 eV, so no more than the rest of its depth binds it to the defect.", "These numbers aren't settled, and are only for information. The charges that came out stable are 0, −1 and −2. With the Fermi level at the valence-band top, the formation energy came out at 3.56 eV at a charge of 0.", "O₂ is taken as no richer than at 1000 K and 1 bar, and all else is at 0 K. With the Fermi level near enough to the conduction-band bottom its energy is below zero, so it would form until it had pushed the Fermi level back.", "Separate calculations, on this crystal or similar ones, suggest that, at a charge of +2, +1, 0, −1 or −2, the vacancy may have a lower structure than this search found. So the values that this is estimated to change most aren't given, and others may be off by some tenths of an eV. The other values and notes are for the structures that were found, which may persist behind a barrier that wasn't calculated."]}, "run_times": {"this_property": ["Our DFT code, r²SCAN single point (8 atoms, 5×5×5 k-mesh): 4 s on 4 vCPUs (Intel Xeon 6975P-C).", "Our DFT code, HSE06 single point (8 atoms, 54 k-points): 6 s on 16 vCPUs (Intel Xeon).", "Our DFT code, r²SCAN single point with band energies (8 atoms, 256 k-points, bands at 4 k-points): 6 s on 4 vCPUs (Intel Xeon 6975P-C).", "Our DFT code, r²SCAN DFPT Γ-point phonons, permittivity and Born charges with their ground state (8 atoms, 5×5×5 k-mesh, further k-points of its own for the field's response): 37 s on 4 vCPUs (Intel Xeon Platinum 8375C).", "pydefect, finite-size charge corrections, 25 runs: 2 to 5 s each on 4 vCPUs, summing to 63 s.", "Its runs, timed or not, include those on the perfect crystal, and any on an element, but not those behind its hull of competing phases."]}}